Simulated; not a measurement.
{"formula": "Sc5RuIr4", "space_group": "P4/mmm", "property": "orbital make-up of the electronic states", "method": {"name": "r²SCAN, with Löwdin's projections of the states", "program": "our DFT code", "known_error": "In our tests on 61 crystals, our DFT code and VASP agreed within 0.05 eV on a centre and 1 point on a share nine times in ten, but another choice of orbitals often changes a share by 10 to 60% of itself, and typically moves a centre by 0.1 eV, or by 0.3 for an early metal's d and 0.7 for a metal's p."}, "notes": ["Our DFT code projects the states on free atoms' orbitals, made orthogonal by Löwdin's method, and our own script averages over energy, so counts and shares are approximate.", "A shell's centre is the mean energy of the middle 80% of its filled states, over all its element's atoms, and its marks are the means around their 10% and 90% points. Its count includes its share of the bonds, so a formally empty shell has one too.", "Energies are from the Fermi level, and states are counted down to −12 eV, or −17 for Sc 3d. A shell may have gaps between its marks, so its centre is a mean and needn't be a level. Weight in a distant band can pull a mark far out, and the centre too.", "Densities of states are of both spins, and are converged to about 5%, except beside narrow peaks and in dips. Those at the Fermi level are averaged over about 0.1 eV, so beside a steep edge they take in its tail.", "The rest of the states lies in shells that aren't named, such as most elements' outer s, or in no orbital, as between the atoms. Most metals' empty p shells aren't projected on, so their neighbours' counts and shares take in part of that weight.", "The d shell of Sc is wide enough to take in part of the neighbours' states, so its weight in the filled states and at the Fermi level can be too high.", "These states are calculated without spin–orbit coupling, which would split Ir 5d."], "values": {"filled_shells": {"Sc 3d": {"electrons_per_atom": 1.9, "centre_eV": -2.56, "lower_mark_eV": -4.5, "upper_mark_eV": -0.7}, "Ru 4d": {"electrons_per_atom": 7.6, "centre_eV": -1.88, "lower_mark_eV": -3.3, "upper_mark_eV": -0.8}, "Ir 5d": {"electrons_per_atom": 8.1, "centre_eV": -2.84, "lower_mark_eV": -4.2, "upper_mark_eV": -1.5}}, "states_at_the_fermi_level_per_eV_per_atom": 0.2, "mean_states_per_eV_per_atom_in_ranges_from_the_fermi_level": {"−1.5 to 0 eV": 0.66, "−0.3 to 0 eV": 0.28, "0 to 0.3 eV": 0.19, "0 to 1.5 eV": 0.41}, "shares_at_the_fermi_level_percent": {"Sc 3d": 34, "Ir 5d": 21, "Ru 4d": 10, "the rest": 35}, "states_at_the_fermi_level_per_eV_per_atom_of_its_element": {"Sc 3d": 0.14, "Ru 4d": 0.19, "Ir 5d": 0.11}}, "structure": {"cell": {"a": 3.201, "c": 16.079}, "sites": [["Sc", "1a", 0, 0, 0], ["Sc", "2g", 0, 0, 0.2017], ["Sc", "2g", 0, 0, 0.4028], ["Ru", "1d", 0.5, 0.5, 0.5], ["Ir", "2h", 0.5, 0.5, 0.1002], ["Ir", "2h", 0.5, 0.5, 0.3005]], "relaxed_in": "r²SCAN", "starting_structure": "a calculated one from the Alexandria database"}, "ground_state": {"method": "r²SCAN", "program": "our DFT code", "energy_above_hull_meV_per_atom": 14, "magnetic_order": "none"}, "notes_on_the_results": {"notes": ["Within 1.5 eV of the Fermi level the density of states, per eV and atom and averaged over about 0.1 eV, is highest (1.32) at the lower end of that range. Within 1.5 eV of the Fermi level it is lowest (0.15) at +0.45 eV."]}, "run_times": {"this_property": ["Our DFT code, r²SCAN single point with density of states (10 atoms, 363 k-points, 1,600-point k-mesh for the density of states): 20 s on 16 vCPUs (AMD EPYC)."]}}